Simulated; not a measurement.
{"formula": "BiAlO3", "space_group": "Pnma", "property": "band gap", "method": {"name": "HSE06, without phonons or spin–orbit coupling, but for the values that name the coupling", "program": "dft", "known_error": "In our tests on 56 compounds of Tl, Pb or Bi, HSE06 without spin–orbit coupling missed the measured gap by 0.5 eV on average, and was usually too wide."}, "notes": ["HSE06's band edges were sought on its k-mesh, at points where the ground state's bands lie at or near their edges, and where its own levels pointed to a narrower gap. So a place that symmetry doesn't fix is usually taken from those bands, and is only rough.", "The change that spin–orbit coupling makes to the gap is from HSE06 made self-consistent with it.", "In our tests on 16 gaps under 4 eV, HSE06 with the coupling was 0.2 eV narrower than measured on average, and it can be 1 eV narrower in an ionic crystal.", "Coordinates of k are in the reciprocal axes of the conventional cell."], "caution": "The crystal's structure or ground state is in some doubt; see the notes after the results.", "values": {"band_gap_eV": 3.47, "gap_type": "indirect", "valence_top_at": "near k = (0.33, 0, 0)", "conduction_bottom_at": "Γ", "least_direct_gap_eV": 3.67, "least_direct_gap_at": "Γ", "band_gap_with_spin_orbit_eV": 2.91, "least_direct_gap_with_spin_orbit_eV": 3.09}, "structure": {"cell": {"a": 5.383, "b": 7.549, "c": 5.328}, "sites": [["Bi", "4c", 0.0397, 0.25, 0.494], ["Al", "4a", 0, 0, 0], ["O", "4c", 0.4845, 0.25, 0.563], ["O", "8d", 0.2192, 0.5329, 0.7188]], "relaxed_in": "r²SCAN", "starting_structure": "a calculated one from the Alexandria database"}, "ground_state": {"method": "r²SCAN", "program": "dft", "energy_above_hull_meV_per_atom": 73, "band_gap_eV": 2.86, "band_gap_with_spin_orbit_eV": 2.31, "magnetic_order": "none"}, "notes_on_the_results": {"notes": ["The remaining notes are on the crystal's structure and ground state.", "Another structure of this formula, one built by analogy with a form of BiGaO₃, in space group Pcca, lies 27 meV per atom below the crystal.", "Another structure of this formula, a measured one (COD 4002369) in space group R3c, lies 20 meV per atom below the crystal."]}, "run_times": {"this_property": ["HSE06 single point with band energies, 2 runs (20 atoms): 13 s (24 k-points, bands at 1 k-point) and 27 s (54 k-points, bands at 7 k-points) on 16 vCPUs (AMD EPYC).", "HSE06+SOC single point with band energies (20 atoms, 24 k-points, bands at 1 k-point): 66 s on 16 vCPUs (AMD EPYC).", "Together these used 28 vCPU-minutes."]}}